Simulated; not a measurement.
{"formula": "Ni2Ta9S6", "space_group": "P-62m", "property": "dilute substitutional solute", "of": {"solute": "Si"}, "method": {"name": "r²SCAN supercell, relaxed in a fixed cell and corrected for its strain", "program": "dft", "known_error": "In pure non-magnetic metals, plain r²SCAN missed 22 measured heats of solution by 0.13 eV on average and up to 0.5, 32 changes of volume by 0.6 Å³ and up to 3.8, with transition metals' the worst, and 18 bindings with a vacancy by 0.07 eV and up to 0.2, and all three heats at saturation were 0.3 to 0.7 eV too high; no compound was checked."}, "notes": ["One atom of Si took the place of one of Ni or S or Ta in a supercell of 51 atoms that repeats every 10.1 Å, and the atoms were relaxed in the fixed cell. Each of five unlike sites was calculated.", "An element's sites are numbered in the order in which the structure lists them.", "The values leave out spin–orbit coupling."], "values": {"replaces": "Ni", "heat_of_solution_from_its_element_eV": -1.13, "chemical_potential_of_the_replaced_atom_for_that_heat_from_its_element_eV": -0.58, "heat_of_solution_at_saturation_eV": 0.42, "change_of_volume_Å3_per_solute_atom": 1.6}, "structure": {"cell": {"a": 10.145, "c": 3.387}, "sites": [["Ni", "2c", "1/3", "2/3", 0], ["Ta", "3f", 0.4538, 0, 0], ["Ta", "6k", 0.199, 0.737, 0.5], ["S", "3f", 0.7037, 0, 0], ["S", "3g", 0.2712, 0, 0.5]], "relaxed_in": "r²SCAN", "starting_structure": "a calculated one from the Materials Project"}, "ground_state": {"method": "r²SCAN", "program": "dft", "energy_above_hull_meV_per_atom": 0, "magnetic_order": "none"}, "notes_on_the_results": {"notes": ["Its heat of solution on Ni is −1.13 eV, counted from Si (space group Fd-3m), so dissolving it gives off heat. That is for the growth of the host that favours the solute most, with a chemical potential, counted from the element at 0 K, of −0.58 eV for Ni, in equilibrium with solid Ta₃S₂ from the Materials Project. The heat would be 0.51 eV on S1, 1.26 eV on S2, 1.40 eV on Ta2 and 3.45 eV on Ta1, in the growth that favours each. So those differences needn't be site preferences. The Si prefers the site of Ni to that of S1 by 1.64 eV where the host is grown poorest in Ni or S, and the site of Ni to that of S1 by 1.66 eV where it is poorest in Ta. At saturation the heat on Ni is 0.42 eV, with chemical potentials, counted from the elements at 0 K, of −1.55 eV for Si and −0.58 eV for Ni, in equilibrium with solid Ta₂S₃ (structure by analogy), solid Ta₃S₂ from the Materials Project and solid Ta₄NiSi from OQMD. That heat depends on how stable solid Ta₂S₃ and solid Ta₄NiSi really are, for which only a predicted structure was used. The higher the heat at saturation, the less dissolves.", "With the Si on Ni, relaxing moves the nearest atoms: 9 Ta by between 0.11 Å inwards and 0.04 Å outwards. The Si stays on the site, and as nearest neighbours has 9 Ta at 2.53 to 2.86 Å. By the cell's stress and the host's bulk modulus, each atom of Si would swell the crystal by 1.6 Å³, or 9% of a mean atom's volume. This state has no moments, and no run started with one on the solute.", "On S1 the Si would change the volume by +1.5 Å³, and has 5 Ta at 2.52 to 2.68 Å. On S2 it would change the volume by +0.6 Å³, and has 4 Ta at 2.42 to 2.62 Å. On Ta2 it would change the volume by −0.2 Å³, ends 0.64 Å off the site, and has 2 Ni at 2.17 Å and 1 S at 2.30 Å. On Ta1 it would change the volume by −2.6 Å³, and has 3 S at 2.35 to 3.14 Å, 2 Ni at 2.63 to 3.23 Å and 6 Ta at 2.70 to 3.19 Å.", "No site between the atoms was calculated. Each cell was relaxed again after the Si had been pushed 0.3 Å off its place, so that no symmetry could hold it. That lowered the cell's energy by 0.06 eV for the lone Si on Ta1, and the results above are for that form. A lower form may still have been missed. Zero-point motion and the entropy of vibrations are left out."]}, "run_times": {"this_property": ["Choice of a supercell: 3 s on 16 vCPUs (AMD EPYC).", "r²SCAN single point, 15 runs: from 21 s (17 atoms, 648 k-points) to 4.3 min (51 atoms, 6×6×6 k-mesh) on 16 vCPUs (AMD EPYC), summing to 23 min.", "r²SCAN relaxation in a fixed cell, 16 runs (51 atoms, 3×3×3 k-mesh): from 22 s (5 steps) to 1.9 min (9 steps) on 16 vCPUs (AMD EPYC), summing to 16 min.", "Together these used 10 vCPU-hours.", "Its runs, timed or not, include those on the perfect crystal, but not any shared ones behind its elements' energies and its competing phases."]}}